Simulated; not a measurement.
{"formula": "C14H15N3", "space_group": "P-1", "property": "spin–orbit splittings at the band edges", "method": {"name": "r²SCAN with spin–orbit coupling", "program": "dft", "known_error": "In our tests on 11 semiconductors with no atom heavier than tellurium, r²SCAN's split-off energies were typically 5% under the measured ones (in Carrier and Wei, arXiv:cond-mat/0403409), while its gaps are usually too narrow, and its spin splittings have had only one test against measurement (Sakano et al., arXiv:1205.3005)."}, "notes": ["The bands, and so the gap, were made self-consistent with spin–orbit coupling, with no atom moved.", "The crystal has an inversion, which with time reversal keeps every level twofold, so no band's spins are split.", "Coordinates of k are in the reciprocal axes of the conventional cell."], "caution": "The crystal's structure or ground state is in some doubt; see the notes after the results.", "values": {"r²SCAN_gap_without_the_coupling_eV": 1.23, "r²SCAN_gap_with_the_coupling_eV": 1.23, "valence_top_at": "zone-boundary point k = (0.5, 0.5, 0.5)", "conduction_bottom_at": "zone-boundary point k = (0, 0.5, 0)", "valence_spin_splitting_meV": 0, "valence_spin_splitting_coefficient_α_eV_Å": 0, "conduction_spin_splitting_meV": 0, "conduction_spin_splitting_coefficient_α_eV_Å": 0}, "structure": {"cell": {"a": 8.031, "b": 9.063, "c": 9.695, "alpha": 63.62, "beta": 65.31, "gamma": 76.9}, "sites": [["C", "2i", 0.001, 0.0972, 0.1749], ["C", "2i", 0.0454, 0.4293, 0.7227], ["C", "2i", 0.0813, 0.6115, 0.6174], ["C", "2i", 0.1569, -0.0002, 0.2061], ["C", "2i", 0.1999, 0.0098, 0.3295], ["C", "2i", 0.2561, 0.9097, 0.1128], ["C", "2i", 0.2612, 0.3978, 0.906], ["C", "2i", 0.2723, 0.2382, 0.6035], ["C", "2i", 0.3149, 0.3111, 0.8018], ["C", "2i", 0.3596, 0.3769, 1.0019], ["C", "2i", 0.4209, 0.8066, 0.1125], ["C", "2i", 0.4127, 0.3318, 0.4351], ["C", "2i", 0.4828, 0.7257, 0.0039], ["C", "2i", 0.479, 0.2127, 0.7911], ["H", "2i", 0.0484, 0.3158, 0.3761], ["H", "2i", -0.0353, 0.3876, 0.6808], ["H", "2i", -0.0375, 0.41, 0.8516], ["H", "2i", 0.1563, 0.6594, 0.6589], ["H", "2i", 0.162, 0.632, 0.4881], ["H", "2i", 0.1417, 0.4819, 0.912], ["H", "2i", 0.1513, 0.221, 0.5893], ["H", "2i", 0.2008, 0.9167, 0.025], ["H", "2i", 0.3132, 0.4433, 0.0819], ["H", "2i", 0.3273, 0.1139, 0.6604], ["H", "2i", 0.3526, 0.4476, 0.3666], ["H", "2i", 0.406, 0.7428, 0.9284], ["H", "2i", 0.4722, 0.8503, 0.2913], ["H", "2i", 0.4719, 0.6384, 0.5518], ["H", "2i", 0.466, 0.2567, 0.362], ["N", "2i", 0.1239, 0.8229, 0.8549], ["N", "2i", 0.2321, 0.0191, 0.4311], ["N", "2i", 0.2097, 0.3202, 0.7178]], "relaxed_in": "r²SCAN+rVV10", "starting_structure": "a measured one from the Crystallography Open Database"}, "ground_state": {"method": "r²SCAN+rVV10", "program": "dft", "energy_above_hull_meV_per_atom": 217, "magnetic_order": "none"}, "notes_on_the_results": {"notes": ["Without the coupling, neither edge is a threefold level that lies clear of the other bands, so no split-off energy is given.", "The remaining notes are on the crystal's structure and ground state.", "Its volume ends 10% smaller and its cell's a ends 8% shorter than in the measured structure from which it began. The calculation leaves out thermal and zero-point expansion.", "In our tests on crystals of molecules, so narrow a gap in r²SCAN+rVV10 was typically 25 to 40% narrower than HSE06's, which may itself be too narrow."]}, "run_times": {"this_property": ["r²SCAN single point, 2 runs (64 atoms): 9 s (18 k-points) and 60 s (80 k-points) on 16 vCPUs (Intel Xeon).", "r²SCAN single point with band energies, 3 runs (64 atoms, 18 k-points): from 14 s (bands at 15 k-points) to 31 s (bands at 59 k-points) on 16 vCPUs (Intel Xeon), summing to 63 s.", "r²SCAN+SOC single point with band energies (64 atoms, 18 k-points, with a search for the band edges over many further k-points): 17 s on 16 vCPUs (Intel Xeon).", "Together these used 40 vCPU-minutes."]}}